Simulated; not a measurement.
{"title": "A matched pair for the selective deposition of HfO₂: HfCl₄, with CF₃COOH as the inhibitor, on Cu(111) and on HfO₂", "precursor": "HfCl₄ [hafnium tetrachloride]", "inhibitor": "CF₃COOH [trifluoroacetic acid]", "co-reactant": "H₂O [water]", "series": ["Selective deposition: HfCl₄ [hafnium tetrachloride], after each inhibitor, on two surfaces. The first is bare Cu(111), and the second is amorphous HfO₂ with 6.7 OH per nm²"], "method": "Plane-wave PAW DFT, on periodic slabs. Learned potentials quenched any glass and proposed the poses and paths, and r²SCAN+rVV10 refined the lowest, so it gives the structures, bond lengths and charges. The other functionals' energies are single points on those structures, with hybrids only where the slab has a gap. A lower pose or path may exist, and only a few sorts of first reaction were searched. On a layer those were up to three sorts at what is left of the surface, and one attack on the inhibitor.", "known_errors": "Such calculations failed our test of whether they predict a measured selectivity. A kinetic rule, which we fixed beforehand, turned their energies into a call of growth on one surface, on the other, or with no selectivity. It was right for 22 of 50 published cases (44%), where always saying “no selectivity” is right for 25. Of the 25 selective cases it got 6 and had 3 backwards, and it called 9 of the other 25 selective. Where all the functionals agreed it was right for 19 of 38. On 24 further cases it got 11, as does that same guess. This tests the slabs, the energies and that rule together, and says nothing of any one energy's accuracy. The simpler comparisons of rates that are given here weren't tested themselves, and neither they nor the methods' agreement should be read as a forecast of whether or where a film grows. Each surface is one small, ideal patch, which is taken to stay as it is. A rate is that of the most reactive site that was found, however scarce, so a face with few such sites can seem as reactive as one with many. Steps, grain boundaries, dirt, later reactions, the precursor's decomposition in the gas and the growth of nuclei are left out, so a ratio of first steps' rates isn't a film's selectivity. This method's transition states missed our check against measurements: r²SCAN+rVV10 put 18 of 19, mostly of small molecules on silicon and metals, lower against the gas than experiments do, and was off by 0.38 eV on average (76% of their mean size, or 3.7 decades in a rate at 250 °C), and rev-vdW-DF2 by 0.30 eV (59%). A second check judged r²SCAN+rVV10's mean errors by pass marks that we fixed beforehand. Its measurements are mostly of small molecules, and its desorptions mostly of weakly bound ones, near 200 K. The 55 free-energy barriers to desorption from metals were 22% off, mostly too high, which passes, but is no better than guessing one value for all (rev-vdW-DF2 was 30% off, mostly too low, and misses). Without Au and Ag r²SCAN+rVV10's error is 32%, which would miss. The 31 on bare oxides and graphite were 18% off, which passes (rev-vdW-DF2 was 29% off, and misses). The 20 prefactors of desorption were 1.5 decades off, mostly too high, which only just passes, but is no better than guessing one value for all. The 16 free-energy barriers to a first reaction on metals were 26% off, mostly too low, which misses (rev-vdW-DF2 was 26% off, mostly too low, and misses). The 14 free-energy barriers to a layer's decomposition on metals were 51% off, mostly too high, which misses, and is no better than guessing one value for all (rev-vdW-DF2 was 50% off, and misses). The worst was four times too high, in a perfect layer that left its fragments no free site, and 3 more layers gave no value. The 10 chances that a precursor reacts at a collision were 4.2 decades off, too high in 8, which misses, and is no better than guessing one value for all (rev-vdW-DF2 was 4.0 decades off, too high in 8, and misses). About half of those references are our estimates from the dose that saturates a face, whereas the calculation is for its best site. The 12 chances that H₂ or CH₄ reacts at a collision with a metal were 1.6 decades off, too high in 12, which passes (rev-vdW-DF2 was 1.0 decades off, too high in 10, and passes). The 43 full layers' densities were 27% off, which misses. On metals the outcome was right for 42 of 43 molecules that react on heating, and 18 of 27 that leave whole, which misses. Another 5 of its slowest cases hadn't ended. No rate was checked for a precursor of Mo, Ru or Hf, on a native oxide, or for any precursor on a layer.", "definitions": "Energies are electronic ones, in eV, with no zero-point term. A binding energy, a top and a reaction energy count from the surface and the molecule apart, and are negative where they lie lower. A reaction's top is its highest saddle, or what stands in for one, and its products may lie higher still. Its barrier is that top above the whole molecule's bound state, as it's given. No barrier was searched between that state and the gas or a path's start, so the desorption barrier is taken as the binding's size. A reaction's values are those of the site where its path was followed, and its product may lie lower at another. A table of the fastest reaction's rates takes each method's own fastest at each temperature. But on a layer each reaction's way in from the gas was followed too, and gives the top where it's the harder step. A layer's loss counts from the intact layer, with any co-reactant apart. It's that of one of the better-held molecules, so a weaker one may go sooner, and the last ones later. A method that has no value for it is given r²SCAN+rVV10's in the fates. Those and the uptakes are a freshly dosed layer's, before any co-reactant. A star marks what is bound to the surface, and ·H a molecule or ligand that has taken up a hydrogen.", "rates": {"about": "Rates are by transition-state theory, from each named method's energies on r²SCAN+rVV10's structures, with a value for each temperature. The spread is the range of the methods' logarithms. rev-vdW-DF2 and optB88-vdW are close kin, so their agreement shows little. Gases are ideal, with their translation, rigid rotation, symmetry number and spin. Calculated vibrations are r²SCAN+rVV10's harmonic ones, of the whole molecule and of the surface's light atoms that it engages. A small imaginary one counts as real, and any under 50 cm⁻¹ is raised to that. Vibrations from the clean face are r²SCAN+rVV10's harmonic ones for the same sort of state without the inhibitor, so they leave out any entropy that crowding takes. Estimated vibrations come from a rule of ours, which turns a gas's rigid motions into soft vibrations and is fitted to calculated ones, so their prefactors are only typical ones. On 919 calculated states, most of them outside that fit, it misses the free energy's thermal part by 12% on average (about 13-fold in a rate at 280 °C), and by far more with bulky ligands, so it's shifted to match a like calculated state where there is one. Every site is taken to cover 0.2 nm², to match the calculated one, to ignore its neighbours and to trap each molecule that strikes it while it's empty. Desorption follows from that by detailed balance. “At once” marks a constant over kT/h, about 10¹³ s⁻¹, where this theory fails and no spread is given. A reaction's rate is how fast an unreacted site is converted for good, if that were its only reaction. A product can fall back until its by-product leaves, or until a further step uses it up, which is assumed to take a second. Only the time that a site spends unreacted is counted, so a rate can exceed that step's. A reaction with no barrier, whose product lies below the bound molecule, is taken straight from the gas, with no wait as that molecule, so its rate is an upper limit. A layer's group that leaves as a molecule counts as lost only once it's in the gas. An H atom that splits off an arriving molecule on a metal is assumed not to return. The rate includes the wait for a molecule, so it can't exceed the collisions, and methods that all reach that limit may still differ on the barrier. Tunnelling, other conformers and a weakly bound molecule's free gliding are left out, so the spread isn't the whole error. These are single steps on an ideal face, and not rates of growth.", "celsius": [150, 250, 350], "pressures_Pa": {"precursor": 10, "inhibitor": 100, "co-reactant": 100}}, "surfaces": {"Cu(111)": {"is": "bare Cu(111)", "work_function_eV": {"r²SCAN+rVV10": 4.93}}, "HfO₂": {"is": "amorphous HfO₂ with 6.7 OH per nm²", "note": "This is one patch of 1.2 nm² of one glass, whose sites differ from each other and from other patches'.", "slab's_band_edges_from_the_vacuum_eV": {"r²SCAN+rVV10": {"highest_filled": -5.69, "lowest_empty": -1.4}, "HSE06-D3(BJ)": {"highest_filled": -6.39, "lowest_empty": -1.07}}}}, "precursor_on_the_clean_surfaces": {"Cu(111)": {"cell": "0.88 nm², 64 atoms before the gas, 4×4 k-points and 510 eV", "whole_molecule": {"held_by": "4 bonds between its Hf and the face's Cu and 3 bonds between its Cl and the face's Cu", "shortest_distances_Å": {"its Hf to the face's Cu": 2.51, "its Cl to the face's Cu": 2.43}, "its_most_stretched_bond": "Hf–Cl, by 8%", "bader_charge_of_the_bound_molecule_e": -0.3, "binding_energy_eV": {"r²SCAN+rVV10": -1.24, "rev-vdW-DF2": -0.72, "optB88-vdW": -0.78, "spread": "0.52 eV (42%)"}, "vibrations": "calculated", "desorption": {"log10_prefactor_per_second_at_250_C": 16.5, "log10_rate_constant_per_second": {"r²SCAN+rVV10": [3.0, 5.6, 7.4], "rev-vdW-DF2": [9.2, 10.6, 11.6], "optB88-vdW": [8.5, 10.1, 11.1], "spread": [6.2, 5.0, 4.2]}}}, "fastest_reaction_by_r²SCAN+rVV10_at_250_C": {"equation": "HfCl₄ → HfCl₃* + Cl*", "doubts": ["Some of these results are doubtful; see the notes after them."], "sort": "scission of its Hf–Cl bond", "lengths_at_its_top_Å": {"Hf–Cl, parting": 2.95}, "bader_charge_of_the_gas's_atoms_at_its_end_e": -0.21, "reaction_energy_eV": {"r²SCAN+rVV10": -1.19, "rev-vdW-DF2": -0.71, "optB88-vdW": -0.77, "spread": "0.48 eV (40%)"}, "vibrations": "calculated", "log10_prefactor_per_second_at_250_C": 12.8, "notes_on_the_results": {"doubts": ["By r²SCAN+rVV10 at 250 °C its product mostly falls back, so its rate rests on the assumed further step, and would be higher if that is quicker, as when its parts move apart on the metal or one of them desorbs."]}}}, "HfO₂": {"cell": "1.19 nm², 105 atoms before the gas, 1×1 k-points and 540 eV", "whole_molecule": {"held_by": "2 bonds between its Hf and the face's O, 1 bond between its Cl and the face's Hf and 2 hydrogen bonds between its Cl and the face's H", "shortest_distances_Å": {"its Hf to the face's O": 2.13, "its Cl to the face's Hf": 2.75, "its Cl to the face's H": 2.24}, "its_most_stretched_bond": "Hf–Cl, by 9%", "bader_charge_of_the_bound_molecule_e": -0.12, "binding_energy_eV": {"r²SCAN+rVV10": -2.85, "rev-vdW-DF2": -2.36, "optB88-vdW": -2.59, "HSE06-D3(BJ)": -3.03, "ωB97M-V": -3.01, "spread": "0.67 eV (24%)"}, "vibrations": "calculated", "desorption": {"log10_prefactor_per_second_at_250_C": 17.6, "log10_rate_constant_per_second": {"r²SCAN+rVV10": [-15.0, -4.5], "rev-vdW-DF2": [-9.2, -4.1, -0.6], "optB88-vdW": [-11.9, -6.3, -2.5], "HSE06-D3(BJ)": [-17.2, -10.5, -6.0], "ωB97M-V": [-16.9, -10.3, -5.9]}}}, "fastest_reaction_by_r²SCAN+rVV10_at_250_C": {"equation": "O–H* + HfCl₄ → O–HfCl₃* + HCl", "sort": "exchange of its Cl with the face's O–H", "lengths_at_its_top_Å": {"O–H, parting": 1.39, "H–Cl, forming": 1.43, "Hf–O, forming": 1.88}, "desorption_barrier_of_the_by_product_eV": {"r²SCAN+rVV10": 0.39, "rev-vdW-DF2": 0.37, "optB88-vdW": 0.41, "HSE06-D3(BJ)": 0.42, "ωB97M-V": 0.34, "spread": "0.08 eV (21%)"}, "vibrations": "calculated", "log10_prefactor_per_second_at_250_C": 12.5}, "other_reactions": [{"equation": "HfCl₄ → HfCl₃* + Cl*", "r²SCAN+rVV10": {"reaction_energy_eV": -2.65}, "notes_on_the_results": {"doubts": ["At 250 °C its product mostly falls back."]}}]}}, "inhibitor_on_the_clean_surfaces": {"Cu(111)": {"cell": "0.88 nm², 64 atoms before the gas, 4×4 k-points and 570 eV", "whole_molecule": {"held_by": "1 bond between its O and the face's Cu", "shortest_distances_Å": {"its O to the face's Cu": 2.14}, "its_most_stretched_bond": "O–H, by 3%", "bader_charge_of_the_bound_molecule_e": -0.07, "binding_energy_eV": {"r²SCAN+rVV10": -0.59, "rev-vdW-DF2": -0.4, "optB88-vdW": -0.46, "spread": "0.19 eV (32%)"}, "vibrations": "calculated", "desorption": {"log10_prefactor_per_second_at_250_C": 16.8, "log10_rate_constant_per_second": {"r²SCAN+rVV10": [10.7, 11.9, 12.7], "rev-vdW-DF2": ["at once", "at once", "at once"], "optB88-vdW": [12.2, "at once", "at once"]}}}, "fastest_reaction_by_r²SCAN+rVV10_at_250_C": {"equation": "CF₃COOH → O₂CCF₃* + H*", "doubts": ["Some of these results are doubtful; see the notes after them."], "sort": "scission of its O–H bond", "lengths_at_its_top_Å": {"O–H, parting": 1.45}, "bader_charge_of_the_gas's_atoms_at_its_end_e": -1.01, "reaction_energy_eV": {"r²SCAN+rVV10": -1.28, "rev-vdW-DF2": -0.82, "optB88-vdW": -0.9, "spread": "0.46 eV (36%)"}, "vibrations": "calculated", "log10_prefactor_per_second_at_250_C": 13.0, "notes_on_the_results": {"doubts": ["By r²SCAN+rVV10 at 250 °C its H could return within a second, so its rate holds only if that H is carried off."]}}}, "HfO₂": {"cell": "1.19 nm², 105 atoms before the gas, 1×1 k-points and 570 eV", "whole_molecule": {"held_by": "1 bond between its O and the face's Hf and 1 hydrogen bond between its H and the face's O", "shortest_distances_Å": {"its O to the face's Hf": 2.6, "its H to the face's O": 1.41}, "its_most_stretched_bond": "O–H, by 11%", "bader_charge_of_the_bound_molecule_e": -0.1, "binding_energy_eV": {"r²SCAN+rVV10": -1.22, "rev-vdW-DF2": -1.0, "optB88-vdW": -1.17, "HSE06-D3(BJ)": -1.09, "ωB97M-V": -1.16, "spread": "0.22 eV (18%)"}, "vibrations": "calculated", "desorption": {"log10_prefactor_per_second_at_250_C": 18.2, "log10_rate_constant_per_second": {"r²SCAN+rVV10": [4.2, 6.9], "rev-vdW-DF2": [6.9, 9.1, 10.5], "optB88-vdW": [4.8, 7.4, 9.1], "HSE06-D3(BJ)": [5.8, 8.2, 9.8], "ωB97M-V": [4.9, 7.5, 9.2]}}}, "fastest_reaction_by_r²SCAN+rVV10_at_250_C": {"equation": "OH* + CF₃COOH → O₂CCF₃* + H₂O", "doubts": ["Some of these results are doubtful; see the notes after them."], "sort": "condensation of its O–H with the face's O–H group", "desorption_barrier_of_the_by_product_eV": {"r²SCAN+rVV10": 0.76, "rev-vdW-DF2": 0.61, "optB88-vdW": 0.7, "HSE06-D3(BJ)": 0.69, "ωB97M-V": 0.7, "spread": "0.15 eV (20%)"}, "vibrations": "calculated and estimated", "notes_on_the_results": {"doubts": ["No barrier was found on the path to its product, so its rate is an upper limit."]}}, "other_reactions": [{"equation": "CF₃COOH → O₂CCF₃* + H*", "r²SCAN+rVV10": {"reaction_energy_eV": -1.82}, "notes_on_the_results": {"doubts": ["No barrier was found.", "At 250 °C its product mostly falls back."]}}]}}, "inhibitor_layers": {"Cu(111)": {"form": "a layer of C₂O₂F₃ from CF₃COOH, held by O–Cu bonds (CF₃COOH → C₂O₂F₃* + ½ H₂)", "molecules_in_the_cell": 9, "molecules_per_nm2": 6.1, "height_Å": 4.6, "bonds_to_the_face": {"O–Cu": {"for_each_molecule": 2.4, "mean_Å": 2.04}}, "share_of_the_face_hidden_from_above": 1.0, "widest_opening_from_above_Å": 0.1, "widest_opening_with_one_missing_Å": 2.9, "energy_of_adding_the_first_eV": {"r²SCAN+rVV10": -0.92, "rev-vdW-DF2": -0.62, "optB88-vdW": -0.74, "spread": "0.30 eV (33%)"}, "loss_by_heat": {"equation": "C₂F₃O₂* → C₂F₃O* + O*", "doubts": ["An acid's layer on a metal may also decompose by C–F scission, which wasn't searched, and so may go far sooner than this.", "Some of these results are doubtful; see the notes after them."], "reaction_energy_eV": {"r²SCAN+rVV10": 1.88, "rev-vdW-DF2": 1.94, "optB88-vdW": 1.96, "spread": "0.08 eV (4%)"}, "vibrations": "calculated and estimated", "log10_rate_of_crossing_its_top_per_molecule_per_second": {"r²SCAN+rVV10": [-13.5, -8.4, -5.0], "rev-vdW-DF2": [-13.5, -8.4, -4.9], "optB88-vdW": [-14.0, -8.8, -5.2], "spread": [0.5, 0.4, 0.3]}, "notes_on_the_results": {"doubts": ["By r²SCAN+rVV10 at 250 °C its product mostly falls back, so its rate of crossing is an upper limit on its decomposing by this path.", "In C₂F₃O₂* → C₂F₃O* + O* nothing was followed to the gas. Its products lie where the path ended, which may be far above their lowest places. So the molecule may decompose nearly as fast as it crosses that top."]}}, "loss_by_H₂O": {"equation": "C₂F₃O₂* + H₂O → CF₃COOH + OH*", "doubts": ["Some of these results are doubtful; see the notes after them."], "reaction_energy_with_the_by_product_in_the_gas_eV": {"r²SCAN+rVV10": 0.69, "rev-vdW-DF2": 0.42, "optB88-vdW": 0.67, "spread": "0.27 eV (39%)"}, "vibrations": "calculated", "log10_rate_per_molecule_per_second": {"r²SCAN+rVV10": [-0.5, 1.1, 2.0], "rev-vdW-DF2": [1.2, 1.3, 1.4], "optB88-vdW": [-0.2, 1.1, 1.6], "spread": [1.7, 0.2, 0.6]}, "notes_on_the_results": {"doubts": ["This is of H₂O's binding. The face has rearranged under the bound molecule, in that 3 of its Cu–O bonds parted. The binding includes that, and no barrier to it was searched for."]}}}, "HfO₂": {"form": "a layer of C₂O₂F₃ from CF₃COOH, held by O–Hf bonds, in place of some of the face's OH (CF₃COOH + OH* → C₂O₂F₃* + H₂O)", "molecules_in_the_cell": 5, "molecules_per_nm2": 4.2, "height_Å": 2.5, "bonds_to_the_face": {"O–Hf": {"for_each_molecule": 2.4, "mean_Å": 2.32}, "C–Hf": {"for_each_molecule": 0.2, "mean_Å": 2.66}}, "share_of_the_face_hidden_from_above": 0.78, "widest_opening_from_above_Å": 2.4, "widest_opening_with_one_missing_Å": 3.4, "face's_protons_left_in_the_cell": {"O–H": 3}, "energy_of_adding_the_first_eV": {"r²SCAN+rVV10": -0.93, "rev-vdW-DF2": -0.79, "optB88-vdW": -0.88, "HSE06-D3(BJ)": -0.88, "ωB97M-V": -0.93, "spread": "0.14 eV (15%)"}, "loss_by_heat": {"equation": "C₂F₃O₂* + H* → CF₃COOH", "doubts": ["Some of these results are doubtful; see the notes after them."], "vibrations": "calculated", "log10_rate_per_molecule_per_second": {"r²SCAN+rVV10": [-7.1, -3.3, -0.7], "rev-vdW-DF2": [-4.8, -1.5, 0.8], "optB88-vdW": [-5.0, -1.6, 0.7], "HSE06-D3(BJ)": [-6.3, -2.6, -0.2], "ωB97M-V": [-7.0, -3.2, -0.7], "spread": [2.3, 1.8, 1.5]}, "notes_on_the_results": {"doubts": ["The layer is crowded, in that its weakest molecule gains 0.7 eV less than a lone one in r²SCAN+rVV10. Any one molecule's loss can relieve that, so a fast loss may only thin the layer."]}}, "loss_by_H₂O": {"equation": "C₂F₃O₂* + H₂O → CF₃COOH + OH*", "doubts": ["Some of these results are doubtful; see the notes after them."], "vibrations": "calculated", "log10_rate_per_molecule_per_second": {"r²SCAN+rVV10": [-9.4, -4.1, -2.0], "rev-vdW-DF2": [-5.5, -3.3, -2.5], "optB88-vdW": [-6.8, -2.8, -1.9], "HSE06-D3(BJ)": [-6.8, -4.1, -3.2], "ωB97M-V": [-9.5, -4.2, -2.3], "spread": [4.0, 1.4, 1.3]}, "notes_on_the_results": {"doubts": ["A stretch of its way has no located saddle, and a higher one may lie there.", "The energy of C₂F₃O₂* + H₂O → CF₃COOH + OH* with its by-product in the gas is that of the settled product, which is taken to form as that leaves. No barrier to its settling was searched for, so the rate is an upper limit.", "The layer is crowded, in that its weakest molecule gains 0.7 eV less than a lone one in r²SCAN+rVV10. Any one molecule's loss can relieve that, so a fast loss may only thin the layer."]}}}}, "precursor_on_a_full_layer": {"Cu(111)": {"cell": "1.48 nm², with 171 atoms in the slab and its layer, 2×2 k-points and a cutoff of 570 eV", "whole_molecule": {"held_by": "no bond or hydrogen bond, going by distances", "shortest_distances_Å": {"its Hf to an inhibitor's F": 3.3}, "height_of_its_Hf_above_the_undisturbed_layer's_highest_heavy_atom_Å": 3.2, "bader_charge_of_the_bound_molecule_e": 0.03, "binding_energy_eV": {"r²SCAN+rVV10": -0.39, "rev-vdW-DF2": -0.29, "optB88-vdW": -0.49, "spread": "0.20 eV (51%)"}, "vibrations": "estimated", "desorption": {"log10_rate_constant_per_second": {"r²SCAN+rVV10": ["at once", "at once", "at once"], "rev-vdW-DF2": ["at once", "at once", "at once"], "optB88-vdW": [12.0, 12.8, "at once"]}}}, "other_reactions": [{"equation": "HfCl₄ → HfCl₃* + Cl*", "doubts": ["Some of these results are doubtful; see the notes after them."], "notes_on_the_results": {"doubts": ["The search moved inhibitors by up to 2.7 Å across the face, and the energies include that. No barrier to those moves was calculated, so the layer may block more than this shows."]}}]}}, "precursor_on_a_layer_with_one_molecule_missing": {"Cu(111)": {"cell": "1.48 nm², with 164 atoms in the slab and its layer, 2×2 k-points and a cutoff of 570 eV", "doubts": ["Some of these results are doubtful; see the notes after them."], "whole_molecule": {"held_by": "no bond or hydrogen bond, going by distances", "shortest_distances_Å": {"its Hf to an inhibitor's F": 3.21}, "height_of_its_Hf_above_the_undisturbed_layer's_highest_heavy_atom_Å": 1.1, "bader_charge_of_the_bound_molecule_e": 0.07, "binding_energy_eV": {"r²SCAN+rVV10": -0.7, "rev-vdW-DF2": -0.48, "optB88-vdW": -0.8, "spread": "0.32 eV (46%)"}, "vibrations": "estimated", "desorption": {"log10_prefactor_per_second_at_250_C": 16.5, "log10_rate_constant_per_second": {"r²SCAN+rVV10": [9.4, 10.8, 11.7], "rev-vdW-DF2": [12.1, 12.9, "at once"], "optB88-vdW": [8.3, 9.9, 10.9], "spread": [3.8, 3.0, null]}}}, "notes_on_the_results": {"doubts": ["The whole precursor also has a lower state between the inhibitors. In r²SCAN+rVV10 it lies at -1.36 eV from the gas, and a held structure on that way in at -0.40. The rates don't wait in it, and so may be too high where it's cool."]}}, "HfO₂": {"cell": "1.19 nm², with 125 atoms in the slab and its layer, 1×1 k-points and a cutoff of 570 eV", "not_searched": ["The products of scission of its Hf–Cl bond were only the bound precursor, with a bridging ligand."], "whole_molecule": {"held_by": "bonding of its Hf to an inhibitor's O, bonding of its Hf to the face's O, bonding of its Hf to an inhibitor's F, bonding of its Cl to the face's Hf and hydrogen bonding of its Cl to the face's H", "shortest_distances_Å": {"its Hf to an inhibitor's F": 2.64, "its Hf to the face's O": 2.58, "its Hf to an inhibitor's O": 2.39}, "height_of_its_Hf_above_the_undisturbed_layer's_highest_heavy_atom_Å": -0.8, "bader_charge_of_the_bound_molecule_e": 0.05, "binding_energy_eV": {"r²SCAN+rVV10": -0.81, "rev-vdW-DF2": -0.53, "optB88-vdW": -0.82, "HSE06-D3(BJ)": -0.79, "ωB97M-V": -0.88, "spread": "0.35 eV (43%)"}, "vibrations": "estimated", "desorption": {"log10_prefactor_per_second_at_250_C": 18.2, "log10_rate_constant_per_second": {"r²SCAN+rVV10": [10.5, 11.8], "rev-vdW-DF2": [12.1, "at once", "at once"], "optB88-vdW": [8.6, 10.4, 11.7], "HSE06-D3(BJ)": [9.0, 10.8, 12.0], "ωB97M-V": [7.9, 9.8, 11.2]}}}, "other_reactions": [{"equation": "[C₂F₃O₂]* + HfCl₄ → Cl* + [C₂F₃O₂]HfCl₃*, where the inhibitor's group is in square brackets", "doubts": ["Some of these results are doubtful; see the notes after them."], "r²SCAN+rVV10": {"reaction_energy_eV": -0.5}, "notes_on_the_results": {"doubts": ["At 250 °C its product mostly falls back.", "Its saddle wasn't followed down to the reactants and the products.", "Other bonds changed too, or an inhibitor was pushed up, and the energies include that."]}}]}}, "run_times": {"about": "Measured hours of all the calculations that this pair draws on, most of which other records share. A card is a GPU.", "programs": ["dft", "dft", "PET-MAD-S 1.6.0", "dft-python", "simple-dftd3 1.7"], "r²SCAN+rVV10": {"core_hours": 1794.34}, "rev-vdW-DF2": {"core_hours": 346.6}, "optB88-vdW": {"core_hours": 268.58}, "HSE06-D3(BJ)": {"core_hours": 101.4, "card_hours": 0.15}, "ωB97M-V": {"core_hours": 393.63, "card_hours": 0.37}, "searches, and other runs": {"core_hours": 1102.12, "card_hours": 0.33}}}